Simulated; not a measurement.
{"formula": "CaCoGe2O6", "space_group": "C2/c", "property": "lattice thermal conductivity", "of": {"temperature_K": 600}, "method": {"name": "the phonons' Boltzmann equation with three-phonon, four-phonon and isotope scattering but none by spins, and wave-like tunnelling between branches, on forces from r²SCAN+U", "program": "The DFT code, phono3py 4.13 and FourPhonon 1.3, with our own scripts for the force constants", "known_error": "In our test of r²SCAN near 300 K on 7 crystals with such strongly damped phonons, it was typically a factor of 1.4 from the measured value, and mostly too low. None of those was a metal or a magnet, or held hydrogen."}, "notes": ["Those differ slightly, which adds to the error of any difference between the runs, and can by itself fail a check.", "The crystal is taken as perfectly ordered, and any mixing of its elements on one kind of site, as in a solid solution, would usually lower the conductivity, and greatly if their masses differ widely.", "The conductivity is a mean over directions, for the perfect lattice as it is at 0 K, whether or not that survives to this temperature.", "The force constants were fitted to the forces in 36 randomly displaced supercells, with Born charges found by perturbation theory with PBEsol+U, on the crystal as relaxed in that, with a U of 3.32 eV on Co.", "The forces are those of the antiferromagnetic state that was calculated, at 0 K. Heat that the spins carry is left out, and so is their scattering of phonons. That scattering would lower the lattice's part, above all where the spins are disordered. In our test at 300 K, MnF₂, MnO and MnTe, and NiO and Fe₂O₃ with a U, came out at 0.7 to 1.4 times their measured conductivities, but Cr₂O₃ at 3.4 times.", "The strongest bonds set the cubic forces' share, which says little of a loosely held atom.", "The carriers' medians are weighted by the heat that each mode carries, and that of the free path needn't be the product of the other two. These medians follow whichever modes still carry the heat, so more scattering can raise them.", "Branches are counted from the lowest at each wavevector.", "The phonons' mesh has 350 wavevectors, and a listed mode's share of the heat is that of all its equivalent wavevectors together. The modes nearest Γ also stand for the longer waves that the mesh misses, so their shares, and those of the lowest frequencies, depend on the mesh.", "Tunnelling between branches is in the conductivity, and is left out of the shares of the heat and of the medians.", "An element's sites are numbered in the order in which the structure lists them.", "The heat capacity and the diffusivity too are the vibrations' alone.", "Wavevectors q are in the reciprocal axes of the conventional cell.", "The remaining notes are on the crystal's structure and ground state.", "In our tests on oxides, the gap in r²SCAN with a U missed measured ones by 0.5 eV on average, and was about as often too wide as too narrow.", "r²SCAN+U can choose the wrong magnetic order, or give one to a crystal that really has none."], "caution": "Some of these results are doubtful; see the notes after them.", "values": {"conductivity_W_per_m_K": 2.9, "conductivity_by_axis_W_per_m_K": {"a": 2.7, "b": 2.3, "c": 3.5}, "principal_conductivities_W_per_m_K": [2.3, 2.7, 3.6], "isotopically_pure_conductivity_W_per_m_K": 2.9, "conductivity_in_100_nm_grains_W_per_m_K": 2.5, "conductivity_by_axis_within_one_100_nm_grain_W_per_m_K": {"a": 2.3, "b": 2.0, "c": 3.1}, "frequency_below_which_heat_is_carried_in_100_nm_grains_cm-1": {"50%": 81, "90%": 242}, "percent_of_heat_by_the_lowest_three_branches_in_100_nm_grains": 64, "lattice_thermal_diffusivity_mm2_per_s": 0.9, "isochoric_heat_capacity_MJ_per_m3_K": 3.17, "heat_carriers": {"median_free_path_nm": 10, "median_speed_km_per_s": 3.1, "median_lifetime_ps": 2.9, "percent_of_heat_capacity_that_carries_half_the_heat": 0.88}, "frequency_below_which_heat_is_carried_cm-1": {"50%": 69, "90%": 220}, "percent_of_heat_by_frequency_cm-1": {"0 to 50": 31, "50 to 100": 36, "100 to 150": 15, "150 to 200": 6, "200 to 250": 4, "250 to 300": 2, "300 to 350": 1, "over 350": 5}, "percent_of_heat_by_branch": {"1": 21, "2": 27, "3": 21, "4": 3, "5": 3, "6": 2, "7 to 60": 22}, "modes_that_carry_the_most_heat": [{"branch": 3, "at": "q = (1/5, 0, 0)", "equivalent_wavevectors": 2, "frequency_cm-1": 46, "speed_km_per_s": 6.6, "lifetime_ps": 14, "percent_of_heat": 4.4}, {"branch": 2, "at": "q = (1/5, 1/5, 0)", "equivalent_wavevectors": 4, "frequency_cm-1": 32, "speed_km_per_s": 3.1, "lifetime_ps": 22, "percent_of_heat": 2.9}, {"branch": 3, "at": "q = (0, 0, 1/7)", "equivalent_wavevectors": 2, "frequency_cm-1": 61, "speed_km_per_s": 6.4, "lifetime_ps": 7.2, "percent_of_heat": 2.8}, {"branch": 3, "at": "q = (0, 1/5, 1/7)", "equivalent_wavevectors": 4, "frequency_cm-1": 71, "speed_km_per_s": 5.6, "lifetime_ps": 4.2, "percent_of_heat": 2.0}, {"branch": 2, "at": "q = (1/5, 0, −1/7)", "equivalent_wavevectors": 2, "frequency_cm-1": 36, "speed_km_per_s": 3.7, "lifetime_ps": 16, "percent_of_heat": 1.9}, {"branch": 2, "at": "q = (0, 0, 1/7)", "equivalent_wavevectors": 2, "frequency_cm-1": 30, "speed_km_per_s": 3.3, "lifetime_ps": 18, "percent_of_heat": 1.9}, {"branch": 3, "at": "q = (0, 1/5, 0)", "equivalent_wavevectors": 2, "frequency_cm-1": 40, "speed_km_per_s": 5.2, "lifetime_ps": 8.4, "percent_of_heat": 1.9}, {"branch": 2, "at": "q = (0, 1/5, 1/7)", "equivalent_wavevectors": 4, "frequency_cm-1": 39, "speed_km_per_s": 3.3, "lifetime_ps": 9.5, "percent_of_heat": 1.5}], "heat_capacity_weighted_anharmonic_linewidth_percent_of_frequency": 4.4, "cubic_forces_at_classical_thermal_displacements_percent_of_harmonic": 22, "four_phonon_percent_of_heat_carrying_phonons_scattering": 13, "tunnelling_percent_of_conductivity": 25}, "structure": {"cell": {"a": 10.163, "b": 8.946, "c": 5.452, "beta": 105.04}, "sites": [["Ca", "4e", 0, 0.1964, 0.25], ["Co", "4e", 0, 0.5907, 0.25], ["Ge", "8f", 0.2154, 0.0984, 0.7717], ["O", "8f", 0.1089, 0.4072, 0.1362], ["O", "8f", 0.1367, 0.2631, 0.6553], ["O", "8f", 0.1413, 0.0293, 0.0144]], "relaxed_in": "r²SCAN+U (U = 2.3 eV on Co)", "starting_structure": "a calculated one from the Materials Project"}, "ground_state": {"method": "r²SCAN+U", "program": "dft", "energy_above_hull_meV_per_atom": 0, "magnetic_order": "antiferromagnetic"}, "notes_on_the_results": {"notes": ["The direction of the lowest principal value lies along b.", "The conductivity would be 12% higher without four-phonon scattering, and unchanged in the relaxation-time approximation.", "Our own correction for the longest sound waves, which phono3py's mesh samples poorly, gives 11% of the conductivity.", "The grains' walls are taken to scatter every phonon. The conductivity in grains includes 0.71 W/(m K) of tunnelling, which was calculated again with the walls' scattering added to the modes' widths. The values by axis within one grain include tunnelling.", "Tunnelling isn't calculated again for the mean values without four-phonon scattering and with one isotope of each element, but is held at 0.71 W/(m K).", "By the fitted force constants, the lowest optical mode at Γ is 91 cm⁻¹, moving the atoms mostly along c, with 61% of its kinetic energy on Ge and 38% on O (33% on O3); and the lowest mode of the waves that double the cell, at q = (1/2, 1/2, 0), is 65 cm⁻¹, with 52% of its kinetic energy on Ge, 24% on O (11% on O3), 13% on Co and 11% on Ca. A mode can be low because its atoms are heavy, so these shares needn't show which atom is held most loosely.", "At 600 K its phonons are strongly damped. Heat then also shifts their frequencies, which is left out, and can change the value by a third or more.", "A separate calculation of its harmonic spectrum, by frozen waves, found no imaginary mode at its own wavevectors."]}, "run_times": {"this_property": ["Drawing of randomly displaced supercells: 2 s on 4 vCPUs (AMD EPYC).", "r²SCAN+U single point, with its SCF unconverged, 11 runs (spin-polarised): from 28 min (160 atoms, 3 k-points) to 1.8 h (200 atoms, 4 k-points) on 16 vCPUs (AMD EPYC), summing to 8.6 h.", "r²SCAN+U single point, 11 runs (spin-polarised): from 48 min (160 atoms, 3 k-points) to 2.4 h (200 atoms, 4 k-points) on 32 vCPUs, summing to 17 h.", "r²SCAN+U single point, 3 runs (spin-polarised): from 20 min to 50 min (both of those: 200 atoms, 1 k-point) on 16 vCPUs (AMD EPYC), summing to 94 min.", "r²SCAN+U single point, 2 runs (120 atoms, 4 k-points, spin-polarised): 21 to 35 min each on 4 vCPUs.", "r²SCAN+U single point, 23 runs (spin-polarised): from 3.2 min (120 atoms, 3 k-points) to 19 min (200 atoms, 4 k-points) on 16 vCPUs (AMD EPYC), summing to 3.0 h.", "r²SCAN+U single point (120 atoms, 3 k-points, spin-polarised): 3.1 min on 32 vCPUs (AMD EPYC).", "PBEsol+U single point (40 atoms, 24 k-points, spin-polarised): 69 s on 4 vCPUs (Intel Xeon Platinum 8488C).", "PBEsol+U single point, 2 runs (40 atoms, spin-polarised): 10 s (24 k-points) and 22 s (84 k-points) on 16 vCPUs (AMD EPYC).", "PBEsol+U search for the lowest filling of the orbitals (40 atoms, 6 k-points, spin-polarised, light settings): 2.3 min on 4 vCPUs (Intel Xeon 6975P-C).", "PBEsol+U relaxation (40 atoms, 24 k-points, spin-polarised, 6 steps): 5 s on one H100 GPU.", "PBEsol+U single point with band energies (40 atoms, 84 k-points, bands at 58 k-points, spin-polarised): 38 s on 16 vCPUs (AMD EPYC).", "PBEsol+U single point with band energies (40 atoms, 84 k-points, bands at 21 k-points, spin-polarised): 4 s on one H100 GPU.", "PBEsol+U DFPT permittivity and Born charges with their ground state (40 atoms, 45 k-points, 96-point k-mesh for the field's response in a reduced basis, spin-polarised): 5.2 min on one H100 GPU.", "phono3py and FourPhonon, phonon Boltzmann transport with three-phonon scattering and randomly sampled four-phonon processes, after a fit of force constants to given forces (20 atoms, 350 three-phonon q-points): 6.1 min on 16 vCPUs (Intel Xeon).", "Together these used 761 vCPU-hours and 5.3 min of an H100."]}}